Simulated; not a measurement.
{"formula": "Tl2UOF5", "space_group": "I4mm", "property": "effective masses", "method": {"name": "r²SCAN+rVV10 without spin–orbit coupling or phonons, as the bare bands' conductivity masses, averaged over each edge's carriers at 300 K", "program": "The DFT code and BoltzTraP2 26.3.1"}, "notes": ["A carrier's mass is the harmonic mean over directions.", "The distance to the next band is the least at one k-point, among the states within 0.1 eV of the edge.", "The moments are held in their order, which a real crystal may have lost at 300 K. Another order, even of nearly the same energy, can halve or double a heavy mass.", "Values are capped at 50 mₑ. A heavier mass is only rough, and the interpolation's noise can make it far too light.", "In reality an actinide's 5f bands are much changed by spin–orbit coupling and by correlation, which are left out, so the figures for any edge that is made of them are only a rough guide.", "The remaining notes are on the crystal's structure and ground state.", "A partly filled 5f shell has several states in r²SCAN, and a calculation can end in one that is up to 0.1 eV per atom above the lowest, with another gap and another ranking of the magnetic orders.", "The ground state's moments on uranium are the spins alone, without the orbital moments that spin–orbit coupling brings. The real moments on uranium, and their order, may be quite different, or they may vanish.", "r²SCAN puts the filled 5f levels of uranium too high and the empty ones too low, so the real gap may be much wider than r²SCAN's, as it was by 1.5 to 2 eV in our tests of three dioxides.", "With spin–orbit coupling a gap in r²SCAN+rVV10 is usually too narrow, so it needn't be nearer the real one than the gap without.", "r²SCAN+rVV10 can choose the wrong magnetic order, or give one to a crystal that really has none."], "caution": "Some of these results are doubtful; see the notes after them.", "values": {"electron_mass_mₑ": "over 50", "electron_masses_by_direction_mₑ": {"in the ab plane": "over 50", "along c": "over 50"}, "electron_density_of_states_mass_mₑ": 38, "effective_density_of_conduction_states_at_300_K_per_cm3": 5.8e+21, "distance_to_the_next_conduction_band_of_its_spin_eV": 0.02, "hole_mass_mₑ": 42, "hole_masses_by_direction_mₑ": {"in the ab plane": 28, "along c": "over 50"}, "hole_density_of_states_mass_mₑ": 15, "effective_density_of_valence_states_at_300_K_per_cm3": 1.4e+21, "distance_to_the_next_valence_band_of_its_spin_eV": 2.06}, "structure": {"cell": {"a": 6.154, "c": 8.822}, "sites": [["Tl", "4b", 0, 0.5, 0], ["U", "2a", 0, 0, 0.2528], ["O", "2a", 0, 0, 0.4656], ["F", "2a", 0, 0, 0.0128], ["F", "8c", 0.2471, 0.2471, 0.2411]], "relaxed_in": "r²SCAN+rVV10", "starting_structure": "a calculated one from the Alexandria database"}, "ground_state": {"method": "r²SCAN+rVV10", "program": "dft", "energy_above_hull_meV_per_atom": 103, "magnetic_order": "antiferromagnetic", "kind_of_order_is_decided_in_this_method": false}, "notes_on_the_results": {"notes": ["Electrons: 170 mₑ in the ab plane and 5100 along c, with a harmonic mean of 240. Their density-of-states mass, with all bands and valleys, is 37.6 mₑ. At the edge's own wavevector, the next band of its spin lies 0.05 eV higher. Among the states within 0.1 eV of the edge, that vertical distance falls to about 0.02 eV.", "Holes: 28.5 mₑ in the ab plane and 490 along c, with a harmonic mean of 41.6. Their density-of-states mass, with all bands and valleys, is 14.9 mₑ. At the edge's own wavevector, the next band of its spin lies 2.17 eV lower. Among the states within 0.1 eV of the edge, that vertical distance falls to about 2.06 eV.", "The gap of these bands, 1.94 eV, is well under HSE06's, 3.88, so their edges may be other states than the real ones, or have other shapes.", "The magnetic cell is twice as large as the crystal's primitive cell. That folds the bands, so the next band can be the same one, brought from another wavevector.", "The remaining notes are on the crystal's structure and ground state.", "The crystal's strongest bonds, judged by their lengths, formed layers before its relaxation, and now form a three-dimensional network.", "The magnetic order is undecided, since the lowest states are too close to rank with confidence.", "The gap depends on the order: in r²SCAN+rVV10 and on the same k-points, another state, with a net moment of 1.0 μB per formula unit, has a gap that is 0.07 eV narrower."], "on_the_method": {"known_error": "We have no test on magnets or on bands as narrow as its electrons' and holes', whose masses depend strongly on the functional, and whose real carriers often hop as small polarons."}}, "run_times": {"this_property": ["r²SCAN+rVV10 single point with band energies, 5 runs (18 atoms, 108 k-points, spin-polarised): from 10 s (bands at 24 k-points) to 82 s (bands at 320 k-points) on 16 vCPUs, summing to 3.0 min.", "BoltzTraP2, band interpolation and Boltzmann transport (18 atoms, 20 bands, 30 irreducible k-points): 5 s on 4 vCPUs (AMD EPYC).", "Together these used 49 vCPU-minutes."]}}